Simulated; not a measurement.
{"formula": "BaCa3Si10O6N12", "space_group": "P1", "property": "infrared spectrum", "method": {"name": "r²SCAN, from the harmonic vibrations at Γ and the Born charges", "program": "dft", "known_error": "In our tests of r²SCAN on 200 measured infrared and Raman lines of 41 crystals, half of the frequencies were within 1.6% and nine in ten within 7%, soft ones worst, but no intensity was compared with a measurement."}, "notes": ["By symmetry, the optical modes are 93A, seen in both Raman and infrared spectra.", "Only a few kinds of bond are examined in naming a mode's motion, so it may also stretch others.", "The lines are at their harmonic, transverse frequencies. Stability away from Γ wasn't calculated. Intensities are areas, averaged over directions and for a mole of the formula as it's written. A relative one has the largest as 100. Only the main shares of the kinetic energy are given.", "The remaining notes are on the crystal's structure and ground state.", "The gap in r²SCAN is typically 20 to 30% too narrow, by our tests."], "values": {"infrared_active_lines": 93, "strongest_line_cm-1": 835, "its_intensity_km_per_mol": 3911, "total_intensity_km_per_mol": 33753, "highest_polar_longitudinal_frequency_cm-1": 1235, "lines": [{"frequency_cm-1": 59, "symmetry": "A", "relative_intensity": 1, "raman_active": true, "kinetic_energy": "Ca 37%, Si 23%, N 17%"}, {"frequency_cm-1": 73, "symmetry": "A", "relative_intensity": 2, "raman_active": true, "kinetic_energy": "Ba 74%"}, {"frequency_cm-1": 82, "symmetry": "A", "relative_intensity": 3, "raman_active": true, "kinetic_energy": "Ba 71%"}, {"frequency_cm-1": 93, "symmetry": "A", "relative_intensity": 2, "raman_active": true, "kinetic_energy": "Si 35%, N 31%, Ca 16%"}, {"frequency_cm-1": 107, "symmetry": "A", "relative_intensity": 3, "raman_active": true, "kinetic_energy": "Si 35%, Ca 26%, N 26%"}, {"frequency_cm-1": 110, "symmetry": "A", "relative_intensity": 2, "raman_active": true, "kinetic_energy": "Ba 71%"}, {"frequency_cm-1": 129, "symmetry": "A", "relative_intensity": 1, "raman_active": true, "kinetic_energy": "Ca 62%"}, {"frequency_cm-1": 150, "symmetry": "A", "relative_intensity": 0, "raman_active": true, "kinetic_energy": "Ca 72%"}, {"frequency_cm-1": 165, "symmetry": "A", "relative_intensity": 2, "raman_active": true, "kinetic_energy": "Ca 40%, O 23%, N 19%"}, {"frequency_cm-1": 188, "symmetry": "A", "relative_intensity": 0, "raman_active": true, "kinetic_energy": "O 36%, Ca 31%, N 22%"}, {"frequency_cm-1": 195, "symmetry": "A", "relative_intensity": 0, "raman_active": true, "kinetic_energy": "Ca 79%"}, {"frequency_cm-1": 197, "symmetry": "A", "relative_intensity": 0, "raman_active": true, "kinetic_energy": "O 32%, N 30%, Ca 22%"}, {"frequency_cm-1": 202, "symmetry": "A", "relative_intensity": 0, "raman_active": true, "kinetic_energy": "O 37%, N 30%, Ca 18%"}, {"frequency_cm-1": 218, "symmetry": "A", "relative_intensity": 2, "raman_active": true, "kinetic_energy": "O 43%, Ca 22%, N 20%"}, {"frequency_cm-1": 222, "symmetry": "A", "relative_intensity": 1, "raman_active": true, "kinetic_energy": "Ca 27%, O 26%, N 24%"}, {"frequency_cm-1": 233, "symmetry": "A", "relative_intensity": 0, "raman_active": true, "kinetic_energy": "Ca 49%, O 24%"}, {"frequency_cm-1": 243, "symmetry": "A", "relative_intensity": 0, "raman_active": true, "kinetic_energy": "Ca 38%, O 34%, N 17%"}, {"frequency_cm-1": 248, "symmetry": "A", "relative_intensity": 4, "raman_active": true, "kinetic_energy": "O 36%, N 24%, Ca 23%"}, {"frequency_cm-1": 250, "symmetry": "A", "relative_intensity": 4, "raman_active": true, "kinetic_energy": "Ca 37%, O 26%, N 24%"}, {"frequency_cm-1": 261, "symmetry": "A", "relative_intensity": 2, "raman_active": true, "kinetic_energy": "O 36%, N 34%, Si 19%"}, {"frequency_cm-1": 266, "symmetry": "A", "relative_intensity": 0, "raman_active": true, "kinetic_energy": "O 43%, Ca 21%, N 20%"}, {"frequency_cm-1": 273, "symmetry": "A", "relative_intensity": 0, "raman_active": true, "kinetic_energy": "O 38%, Ca 23%, N 22%"}, {"frequency_cm-1": 274, "symmetry": "A", "relative_intensity": 3, "raman_active": true, "kinetic_energy": "Ca 36%, O 34%, Si 16%"}, {"frequency_cm-1": 282, "symmetry": "A", "relative_intensity": 4, "raman_active": true, "kinetic_energy": "O 42%, Si 20%, Ca 19%"}, {"frequency_cm-1": 293, "symmetry": "A", "relative_intensity": 2, "raman_active": true, "kinetic_energy": "O 43%, N 29%, Si 25%"}, {"frequency_cm-1": 294, "symmetry": "A", "relative_intensity": 8, "raman_active": true, "kinetic_energy": "N 40%, O 30%, Si 28%"}, {"frequency_cm-1": 319, "symmetry": "A", "relative_intensity": 2, "raman_active": true, "kinetic_energy": "O 33%, N 30%, Si 23%"}, {"frequency_cm-1": 323, "symmetry": "A", "relative_intensity": 2, "raman_active": true, "kinetic_energy": "N 42%, O 29%, Si 26%"}, {"frequency_cm-1": 340, "symmetry": "A", "relative_intensity": 2, "raman_active": true, "kinetic_energy": "Si 38%, O 35%, N 23%"}, {"frequency_cm-1": 348, "symmetry": "A", "relative_intensity": 4, "raman_active": true, "kinetic_energy": "O 29%, Si 28%, N 25%"}, {"frequency_cm-1": 359, "symmetry": "A", "relative_intensity": 0, "raman_active": true, "kinetic_energy": "N 45%, Si 28%, O 20%"}, {"frequency_cm-1": 369, "symmetry": "A", "relative_intensity": 3, "raman_active": true, "kinetic_energy": "Si 42%, N 31%, O 18%"}, {"frequency_cm-1": 370, "symmetry": "A", "relative_intensity": 3, "raman_active": true, "kinetic_energy": "Si 37%, O 27%, N 27%"}, {"frequency_cm-1": 376, "symmetry": "A", "relative_intensity": 0, "raman_active": true, "kinetic_energy": "N 49%, Si 45%"}, {"frequency_cm-1": 384, "symmetry": "A", "relative_intensity": 12, "raman_active": true, "kinetic_energy": "Si 42%, N 34%, O 20%"}, {"frequency_cm-1": 387, "symmetry": "A", "relative_intensity": 7, "raman_active": true, "kinetic_energy": "Si 41%, O 28%, N 25%"}, {"frequency_cm-1": 395, "symmetry": "A", "relative_intensity": 7, "raman_active": true, "kinetic_energy": "Si 45%, N 30%, O 24%"}, {"frequency_cm-1": 398, "symmetry": "A", "relative_intensity": 0, "raman_active": true, "kinetic_energy": "Si 43%, N 23%, O 21%"}, {"frequency_cm-1": 404, "symmetry": "A", "relative_intensity": 3, "raman_active": true, "kinetic_energy": "N 37%, O 30%, Si 28%"}, {"frequency_cm-1": 414, "symmetry": "A", "relative_intensity": 7, "raman_active": true, "kinetic_energy": "Si 40%, N 36%, O 20%"}, {"frequency_cm-1": 422, "symmetry": "A", "relative_intensity": 16, "raman_active": true, "kinetic_energy": "Si 37%, O 33%, N 24%"}, {"frequency_cm-1": 427, "symmetry": "A", "relative_intensity": 0, "raman_active": true, "kinetic_energy": "Si 42%, N 29%, O 27%"}, {"frequency_cm-1": 431, "symmetry": "A", "relative_intensity": 4, "raman_active": true, "kinetic_energy": "O 45%, N 30%, Si 22%"}, {"frequency_cm-1": 434, "symmetry": "A", "relative_intensity": 31, "raman_active": true, "kinetic_energy": "Si 41%, N 33%, O 25%"}, {"frequency_cm-1": 435, "symmetry": "A", "relative_intensity": 3, "raman_active": true, "kinetic_energy": "N 51%, Si 35%"}, {"frequency_cm-1": 442, "symmetry": "A", "relative_intensity": 6, "raman_active": true, "kinetic_energy": "Si 50%, N 29%, O 20%"}, {"frequency_cm-1": 447, "symmetry": "A", "relative_intensity": 5, "raman_active": true, "kinetic_energy": "Si 52%, N 33%"}, {"frequency_cm-1": 461, "symmetry": "A", "relative_intensity": 2, "raman_active": true, "kinetic_energy": "N 42%, O 36%, Si 19%"}, {"frequency_cm-1": 468, "symmetry": "A", "relative_intensity": 2, "raman_active": true, "kinetic_energy": "Si 42%, N 40%, O 17%"}, {"frequency_cm-1": 506, "symmetry": "A", "relative_intensity": 3, "raman_active": true, "kinetic_energy": "Si 54%, N 27%, O 18%"}, {"frequency_cm-1": 511, "symmetry": "A", "relative_intensity": 7, "raman_active": true, "kinetic_energy": "Si 50%, N 40%"}, {"frequency_cm-1": 524, "symmetry": "A", "relative_intensity": 0, "raman_active": true, "kinetic_energy": "Si 54%, N 28%, O 16%"}, {"frequency_cm-1": 541, "symmetry": "A", "relative_intensity": 3, "raman_active": true, "kinetic_energy": "Si 53%, N 37%"}, {"frequency_cm-1": 550, "symmetry": "A", "relative_intensity": 6, "raman_active": true, "kinetic_energy": "Si 58%, N 35%"}, {"frequency_cm-1": 558, "symmetry": "A", "relative_intensity": 3, "raman_active": true, "kinetic_energy": "N 58%, Si 24%, O 16%"}, {"frequency_cm-1": 579, "symmetry": "A", "relative_intensity": 0, "raman_active": true, "kinetic_energy": "Si 67%, N 20%"}, {"frequency_cm-1": 587, "symmetry": "A", "relative_intensity": 1, "raman_active": true, "kinetic_energy": "Si 58%, N 29%"}, {"frequency_cm-1": 588, "symmetry": "A", "relative_intensity": 1, "raman_active": true, "kinetic_energy": "Si 43%, N 40%, O 17%"}, {"frequency_cm-1": 616, "symmetry": "A", "relative_intensity": 2, "raman_active": true, "kinetic_energy": "Si 57%, N 31%"}, {"frequency_cm-1": 658, "symmetry": "A", "relative_intensity": 0, "raman_active": true, "kinetic_energy": "Si 91%"}, {"frequency_cm-1": 663, "symmetry": "A", "relative_intensity": 1, "raman_active": true, "kinetic_energy": "Si 85%"}, {"frequency_cm-1": 666, "symmetry": "A", "relative_intensity": 0, "raman_active": true, "kinetic_energy": "Si 89%"}, {"frequency_cm-1": 676, "symmetry": "A", "relative_intensity": 0, "raman_active": true, "kinetic_energy": "Si 89%"}, {"frequency_cm-1": 708, "symmetry": "A", "relative_intensity": 4, "raman_active": true, "kinetic_energy": "Si 61%, N 38%"}, {"frequency_cm-1": 767, "symmetry": "A", "relative_intensity": 1, "raman_active": true, "kinetic_energy": "Si 64%, N 35%", "motion": "stretches Si–N"}, {"frequency_cm-1": 819, "symmetry": "A", "relative_intensity": 21, "raman_active": true, "kinetic_energy": "N 77%, Si 21%", "motion": "stretches Si–N"}, {"frequency_cm-1": 825, "symmetry": "A", "relative_intensity": 55, "raman_active": true, "kinetic_energy": "N 76%, Si 23%", "motion": "stretches Si–N"}, {"frequency_cm-1": 835, "symmetry": "A", "relative_intensity": 100, "raman_active": true, "kinetic_energy": "N 75%, Si 24%", "motion": "stretches Si–N"}, {"frequency_cm-1": 840, "symmetry": "A", "relative_intensity": 61, "raman_active": true, "kinetic_energy": "N 72%, Si 21%", "motion": "stretches Si–N"}, {"frequency_cm-1": 843, "symmetry": "A", "relative_intensity": 44, "raman_active": true, "kinetic_energy": "N 74%, Si 23%", "motion": "stretches Si–N"}, {"frequency_cm-1": 858, "symmetry": "A", "relative_intensity": 28, "raman_active": true, "kinetic_energy": "N 71%, Si 21%", "motion": "stretches Si–N"}, {"frequency_cm-1": 862, "symmetry": "A", "relative_intensity": 1, "raman_active": true, "kinetic_energy": "O 52%, Si 33%", "motion": "stretches Si–O"}, {"frequency_cm-1": 864, "symmetry": "A", "relative_intensity": 2, "raman_active": true, "kinetic_energy": "O 54%, Si 33%", "motion": "stretches Si–O"}, {"frequency_cm-1": 871, "symmetry": "A", "relative_intensity": 41, "raman_active": true, "kinetic_energy": "N 81%, Si 18%", "motion": "stretches Si–N"}, {"frequency_cm-1": 883, "symmetry": "A", "relative_intensity": 10, "raman_active": true, "kinetic_energy": "N 77%, Si 22%", "motion": "stretches Si–N"}, {"frequency_cm-1": 905, "symmetry": "A", "relative_intensity": 40, "raman_active": true, "kinetic_energy": "N 73%", "motion": "stretches Si–N"}, {"frequency_cm-1": 910, "symmetry": "A", "relative_intensity": 41, "raman_active": true, "kinetic_energy": "N 58%, O 21%, Si 21%", "motion": "stretches Si–N"}, {"frequency_cm-1": 915, "symmetry": "A", "relative_intensity": 24, "raman_active": true, "kinetic_energy": "N 54%, O 27%, Si 18%", "motion": "stretches Si–N"}, {"frequency_cm-1": 922, "symmetry": "A", "relative_intensity": 27, "raman_active": true, "kinetic_energy": "N 52%, O 31%, Si 17%", "motion": "stretches Si–N and Si–O"}, {"frequency_cm-1": 927, "symmetry": "A", "relative_intensity": 14, "raman_active": true, "kinetic_energy": "N 81%, Si 16%", "motion": "stretches Si–N"}, {"frequency_cm-1": 931, "symmetry": "A", "relative_intensity": 8, "raman_active": true, "kinetic_energy": "N 81%", "motion": "stretches Si–N"}, {"frequency_cm-1": 933, "symmetry": "A", "relative_intensity": 14, "raman_active": true, "kinetic_energy": "N 84%, Si 15%", "motion": "stretches Si–N"}, {"frequency_cm-1": 939, "symmetry": "A", "relative_intensity": 18, "raman_active": true, "kinetic_energy": "N 67%, Si 23%", "motion": "stretches Si–N"}, {"frequency_cm-1": 946, "symmetry": "A", "relative_intensity": 12, "raman_active": true, "kinetic_energy": "N 78%, Si 18%", "motion": "stretches Si–N"}, {"frequency_cm-1": 954, "symmetry": "A", "relative_intensity": 0, "raman_active": true, "kinetic_energy": "O 38%, Si 31%, N 31%", "motion": "stretches Si–O and Si–N"}, {"frequency_cm-1": 963, "symmetry": "A", "relative_intensity": 0, "raman_active": true, "kinetic_energy": "O 39%, Si 32%, N 30%", "motion": "stretches Si–O and Si–N"}, {"frequency_cm-1": 985, "symmetry": "A", "relative_intensity": 1, "raman_active": true, "kinetic_energy": "N 83%, Si 17%", "motion": "stretches Si–N"}, {"frequency_cm-1": 997, "symmetry": "A", "relative_intensity": 57, "raman_active": true, "kinetic_energy": "N 62%, Si 24%", "motion": "stretches Si–N"}, {"frequency_cm-1": 1004, "symmetry": "A", "relative_intensity": 2, "raman_active": true, "kinetic_energy": "N 80%, Si 18%", "motion": "stretches Si–N"}, {"frequency_cm-1": 1021, "symmetry": "A", "relative_intensity": 1, "raman_active": true, "kinetic_energy": "N 59%, O 23%, Si 18%", "motion": "stretches Si–N"}, {"frequency_cm-1": 1086, "symmetry": "A", "relative_intensity": 9, "raman_active": true, "kinetic_energy": "N 39%, Si 36%, O 25%", "motion": "stretches Si–N and Si–O"}, {"frequency_cm-1": 1136, "symmetry": "A", "relative_intensity": 0, "raman_active": true, "kinetic_energy": "N 82%, Si 17%", "motion": "stretches Si–N"}, {"frequency_cm-1": 1209, "symmetry": "A", "relative_intensity": 21, "raman_active": true, "kinetic_energy": "N 73%, Si 23%", "motion": "stretches Si–N"}]}, "structure": {"cell": {"a": 4.841, "b": 7.093, "c": 12.474, "alpha": 73.11, "beta": 84.8, "gamma": 70.55}, "sites": [["Ba", "1a", 0.0068, 0.0006, 0.0006], ["Ca", "1a", 0.242, 0.5839, 0.5282], ["Ca", "1a", 0.5961, 0.9045, 0.5269], ["Ca", "1a", 0.9112, 0.2688, 0.4844], ["Si", "1a", 0.092, 0.6381, 0.2512], ["Si", "1a", 0.0998, 0.9005, 0.7291], ["Si", "1a", 0.2813, 0.316, 0.1203], ["Si", "1a", 0.2917, 0.4474, 0.8629], ["Si", "1a", 0.4733, 0.8647, 0.2696], ["Si", "1a", 0.4804, 0.151, 0.7097], ["Si", "1a", 0.6568, 0.5675, 0.1193], ["Si", "1a", 0.6676, 0.6975, 0.8622], ["Si", "1a", 0.8533, 0.1107, 0.2515], ["Si", "1a", 0.8602, 0.3809, 0.7306], ["O", "1a", 0.091, 0.8928, 0.5996], ["O", "1a", 0.0913, 0.5083, 0.3804], ["O", "1a", 0.4345, 0.7938, 0.4035], ["O", "1a", 0.4343, 0.2217, 0.5737], ["O", "1a", 0.775, 0.1112, 0.3797], ["O", "1a", 0.7777, 0.5247, 0.6017], ["N", "1a", 0.0171, 0.532, 0.1528], ["N", "1a", 0.0267, 0.6979, 0.8271], ["N", "1a", 0.2104, 0.1022, 0.2149], ["N", "1a", 0.2241, 0.3403, 0.7592], ["N", "1a", 0.2614, 0.2997, 0.9897], ["N", "1a", 0.419, 0.6869, 0.2119], ["N", "1a", 0.4397, 0.9093, 0.7579], ["N", "1a", 0.5575, 0.7187, 0.9885], ["N", "1a", 0.6349, 0.481, 0.8286], ["N", "1a", 0.6251, 0.3173, 0.1519], ["N", "1a", 0.8176, 0.8844, 0.2308], ["N", "1a", 0.8315, 0.1348, 0.7405]], "relaxed_in": "r²SCAN", "starting_structure": "a calculated one from the Materials Project"}, "ground_state": {"method": "r²SCAN", "program": "dft", "energy_above_hull_meV_per_atom": 4, "magnetic_order": "none"}, "notes_on_the_results": {"notes": ["The Born charges, as means over directions and each element's atoms, are 2.67 for Ba, 2.54 for Ca, 3.20 for Si, −2.10 for O and −2.47 for N. A line's dipole needn't follow from the mean Born charges, since their principal values run from 2.01 to 2.99 for Ca, from −3.16 to −1.35 for O and from −3.18 to −1.57 for N."]}, "run_times": {"this_property": ["r²SCAN DFPT Γ-point phonons, permittivity and Born charges with their ground state (32 atoms, 24 k-points, further k-points of its own for the field's response): 4.9 min on 16 vCPUs (Intel Xeon)."]}}